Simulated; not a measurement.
{"formula": "LiRa4Sb3O12", "space_group": "Im-3m", "property": "spin–orbit splittings at the band edges", "method": {"name": "r²SCAN with spin–orbit coupling", "program": "dft", "known_error": "In our tests on 11 semiconductors with no atom heavier than tellurium, r²SCAN's split-off energies were typically 5% under the measured ones (in Carrier and Wei, arXiv:cond-mat/0403409), while its gaps are usually too narrow, and its spin splittings have had only one test against measurement (Sakano et al., arXiv:1205.3005)."}, "notes": ["The bands, and so the gap, were made self-consistent with spin–orbit coupling, with no atom moved.", "The crystal has an inversion, which with time reversal keeps every level twofold, so no band's spins are split.", "The remaining notes are on the crystal's structure and ground state.", "Nearly all the compounds of Ra from which the hull is built are copies of like elements' compounds, so a missing competing phase is likelier than usual.", "The gap in r²SCAN is typically 20 to 30% too narrow, by our tests."], "structure": {"cell": {"a": 8.372}, "sites": [["Li", "2a", 0, 0, 0], ["Ra", "8c", 0.25, 0.25, 0.25], ["Sb", "6b", 0, 0.5, 0.5], ["O", "12d", 0.25, 0, 0.5], ["O", "12e", 0.2724, 0, 0]], "relaxed_in": "r²SCAN", "starting_structure": "a guess, made by putting other elements into another crystal's structure, with its cell estimated from like compounds, by learned potentials and a fit to DFT's volumes"}, "values": {"r²SCAN_gap_without_the_coupling_eV": 2.23, "r²SCAN_gap_with_the_coupling_eV": 2.23, "valence_top_at": "H", "conduction_bottom_at": "Γ", "valence_split_off_energy_eV": 0.023, "valence_spin_splitting_meV": 0, "valence_spin_splitting_coefficient_α_eV_Å": 0, "conduction_spin_splitting_meV": 0, "conduction_spin_splitting_coefficient_α_eV_Å": 0}, "ground_state": {"method": "r²SCAN", "program": "dft", "energy_above_hull_meV_per_atom": 0, "magnetic_order": "none"}, "notes_on_the_results": {"notes": ["Without the coupling, the valence edge at H is a threefold level. With it, the edge there is fourfold, counting spins, and a twofold level lies 23 meV lower, which is the split-off energy.", "Without the coupling, the conduction edge isn't a threefold level that lies clear of the other bands, so it gets no split-off energy."]}, "run_times": {"this_property": ["r²SCAN+SOC single point with band energies (20 atoms, 32 k-points, with a search for the band edges over many further k-points): 1.9 min on 16 vCPUs (Intel Xeon)."]}}